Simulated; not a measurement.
{"material": "amorphous SiO₂/largely crystalline HfO₂ with an oxide layer of 75% La and 25% Tc", "family": "dipole layers between amorphous silica and largely crystalline hafnia", "design": {"dopant": "La", "codopant": "Tc", "share": 25}, "added_cations_1e14_per_cm2": {"La": 5.44, "Tc": 1.81}, "method": "Learned potentials made this structure. NEP89 quenched the two films, and PET-MAD relaxed them, and then, with every mass set to 25 u, melted the middle of the stack at 5000 K, held it at 3200 K for 4.5 ps, cooled it to 1400 K in 9 ps and then to 100 K, and relaxed it. r²SCAN at 500 eV (PAW, Γ point, dipole correction) then relaxed it for up to 12 steps, towards 0.12 eV/Å. Atoms tagged 0 stayed where the potentials put them, and those tagged 2 moved as one body. The undoped stacks' and crystalline oxides' values were calculated beforehand in the DFT code, with the same PAW files. A threshold shift is the vacuum step of a blank, which is the same stack with a layer of HfO₂, less this stack's. In trials with Tc alone, no chain of bonds joined the silica to the hafnia in 8 of 11 cells. The shift of such a cell is that of two separate faces with the oxide between them, and not of a bonded gate stack.", "check_against_measurements": "This method missed its check: for six elements, differences between mean shifts were 0.32 V off, where 0.25 was allowed and predicting no change gives 0.44. That supports a large change's direction, and not its size. The other quantities are unchecked. No measured shift was compared for Tc.", "limits": "There is no silicon channel, gate metal or fixed charge, and the layer was put at the interface by hand. The potentials have no explicit long-range electrostatics. PET-MAD's energies favour large dipoles more than r²SCAN's do, so it probably exaggerates differences between layers. The slab's free faces can set its gap. The melt's height is fixed by an assumed volume for each oxide, which the added thickness mostly repeats.", "note": "This is one small glass. Its step scatters from glass to glass by 0.6 to 1.2 V, depending on the layer, so only the mean of many is a prediction. A state's shares are as the DFT code divides it among the atoms, and another division would give other shares.", "zero_of_the_shifts": "The blank only adds HfO₂ to HfO₂, which should shift nothing, yet its vacuum step lies 0.26 ± 0.05 V from that of the stack with no layer, for an unknown cause. So the zero of these shifts is unsure by about that much, and those from the blank were mostly more negative than the measured ones.", "threshold_shift_of_all_cells_V": {"mean": -0.511, "standard_error": 0.071, "cells": 113, "mean_from_the_stack_with_no_layer": -0.247}, "left_out_of_the_mean_because": "the gap was under 0.2 eV", "r2SCAN": {"vacuum_step_hafnia_less_silica_eV": 0.573, "slab_gap_eV": 0.027, "highest_filled_state_shares": {"O": 0.95, "Si": 0.0, "Hf": 0.04, "Tc": 0.0, "La": 0.0}, "lowest_empty_state_shares": {"O": 0.47, "Si": 0.02, "Hf": 0.0, "Tc": 0.51, "La": 0.0}, "threshold_shift_V": -2.434, "largest_force_left_eV_per_angstrom": 0.073, "dopants": {"La": {"effective_coordination_number": 4.93, "oxygen_bond_angstrom": 2.409, "share_of_its_oxygens_on_Si": 0.5, "share_of_its_oxygens_on_Hf": 0.64}, "Tc": {"effective_coordination_number": 4.02, "oxygen_bond_angstrom": 1.741, "share_of_its_oxygens_on_Si": 0.44, "share_of_its_oxygens_on_Hf": 0.0}}, "Si_O_Si_bridges": 38, "oxygens_on_one_Si": 20, "O_O_bonds": 0}, "structure_from_the_learned_potentials": {"cell_angstrom": [10.5, 10.5, 30.0], "elements": "O O O O Si O Si O O O O O Si O O Si Si Si O Si Si O O O Si O Si O O Si O O O Si O O O O O Si Si O O Si O O O O O Si Si O O O O O O Si Si O Si O O O Si Si O O Si O O Si O Hf Hf O O O O O O O O O O O O Hf O O Hf Hf O O O Hf Hf O O Hf O Hf Hf O Hf Hf Hf Hf O O Hf O Hf O O O O O O O O O O Hf O O O O Hf Hf Hf Hf O O O O Hf O Hf O O Hf O O O O O O O O O Tc La La O O O La O O O La O Tc O La La O", "tags": "010011110010000101000110111100010010000011101100100010111111000110101101212112222211122112221222111211121121112222121111211121222112122222212111111111111111111111111111", "positions_angstrom": [[7.958, 3.794, 7.582], [6.332, 8.611, 9.92], [5.118, 6.359, 5.281], [9.864, 5.05, 6.031], [2.9, 9.67, 9.495], [0.769, 2.783, 9.684], [2.973, 4.568, 11.009], [6.472, 4.794, 14.55], [9.252, 0.925, 7.733], [0.346, 1.408, 5.6], [4.554, 4.262, 11.454], [6.62, 9.999, 7.595], [1.799, 3.466, 8.544], [5.679, 4.941, 7.37], [5.818, 0.955, 5.422], [8.82, 5.39, 17.089], [1.825, 1.175, 6.277], [6.911, 7.322, 10.681], [1.164, 7.209, 6.488], [4.845, 2.131, 5.973], [5.746, 4.946, 5.738], [6.368, 3.585, 9.661], [5.525, 0.556, 11.495], [1.703, 10.051, 6.283], [0.87, 1.322, 10.41], [6.805, 7.558, 12.306], [2.634, 4.518, 16.373], [7.06, 4.542, 12.119], [5.318, 7.782, 7.611], [0.31, 5.913, 7.062], [3.46, 8.271, 5.936], [2.252, 3.637, 12.066], [8.858, 8.914, 8.762], [5.643, 9.071, 8.544], [2.835, 8.725, 10.799], [2.117, 8.838, 8.362], [7.311, 4.863, 5.273], [4.976, 3.59, 5.221], [1.847, 2.175, 7.565], [2.095, 8.552, 6.763], [9.596, 7.56, 9.37], [0.641, 10.444, 18.234], [7.728, 0.658, 9.909], [9.296, 1.217, 6.103], [6.936, 9.102, 14.706], [3.051, 3.927, 9.46], [4.357, 10.012, 8.862], [9.771, 6.56, 8.088], [8.438, 6.96, 10.344], [6.4, 3.652, 8.054], [5.002, 7.804, 6.011], [8.697, 2.614, 5.527], [0.423, 7.662, 10.316], [8.28, 0.032, 5.554], [10.284, 0.235, 9.952], [8.005, 10.085, 12.225], [2.511, 6.105, 10.897], [8.961, 0.038, 9.048], [7.095, 0.77, 11.409], [1.597, 7.702, 12.849], [6.719, 10.214, 5.958], [3.318, 1.574, 5.7], [5.481, 2.404, 7.483], [0.976, 1.306, 12.009], [10.326, 0.083, 16.844], [8.514, 4.124, 6.085], [2.347, 0.65, 9.937], [6.064, 8.851, 5.333], [6.024, 4.591, 10.869], [5.966, 6.092, 10.298], [1.253, 4.799, 7.795], [1.784, 7.53, 11.278], [6.31, 2.426, 22.955], [10.481, 9.307, 20.093], [7.775, 2.424, 24.348], [3.131, 0.82, 17.1], [10.453, 4.176, 21.088], [1.057, 5.927, 22.958], [1.058, 9.431, 22.955], [1.06, 2.43, 22.965], [9.033, 9.44, 22.757], [3.821, 7.68, 24.714], [8.769, 6.904, 16.553], [9.1, 2.585, 18.662], [5.03, 0.464, 21.184], [6.628, 4.172, 24.777], [3.784, 9.441, 22.759], [3.499, 8.742, 20.657], [7.249, 4.966, 17.372], [3.82, 4.178, 24.725], [5.197, 7.675, 23.248], [7.78, 5.924, 24.347], [10.23, 8.091, 18.523], [1.383, 7.679, 24.767], [9.036, 2.428, 22.766], [5.191, 0.677, 23.247], [8.324, 8.257, 18.004], [7.926, 4.305, 20.645], [7.761, 6.682, 19.444], [10.442, 0.68, 23.25], [9.755, 5.17, 18.489], [9.177, 2.428, 20.646], [6.481, 5.035, 19.337], [6.633, 7.675, 24.773], [5.5, 2.336, 20.495], [4.904, 9.712, 17.234], [7.78, 9.428, 24.344], [6.662, 9.879, 20.514], [1.917, 10.039, 20.481], [2.624, 7.082, 20.365], [2.53, 5.927, 24.344], [6.307, 9.426, 22.958], [2.528, 2.428, 24.352], [9.067, 4.179, 24.721], [8.785, 10.045, 17.002], [1.376, 0.677, 24.776], [10.139, 1.688, 16.482], [7.465, 2.109, 12.224], [3.772, 9.528, 18.845], [5.314, 2.552, 13.833], [9.067, 0.676, 24.722], [10.297, 7.56, 21.136], [5.186, 4.269, 21.013], [9.333, 5.81, 20.498], [6.624, 0.677, 24.773], [9.351, 8.034, 13.703], [3.818, 0.68, 24.721], [1.379, 4.181, 24.779], [10.445, 7.68, 23.245], [2.412, 0.898, 19.032], [3.919, 1.932, 15.718], [10.444, 4.176, 23.253], [10.159, 0.728, 21.067], [9.034, 5.93, 22.761], [9.072, 7.681, 24.714], [3.787, 5.924, 22.761], [2.529, 9.431, 24.342], [3.785, 2.432, 22.766], [5.192, 4.173, 23.252], [1.763, 3.233, 15.804], [6.308, 5.923, 22.962], [0.233, 3.391, 17.661], [5.448, 8.201, 20.963], [3.726, 2.275, 19.647], [5.549, 0.859, 16.093], [2.775, 5.924, 15.616], [9.588, 4.332, 16.152], [4.159, 3.863, 16.311], [7.41, 1.356, 20.716], [1.953, 4.709, 17.829], [6.257, 0.047, 18.658], [7.84, 8.676, 13.368], [3.603, 1.678, 12.034], [5.229, 6.332, 16.42], [1.203, 2.464, 19.108], [4.746, 5.727, 18.587], [6.269, 8.204, 17.358], [2.937, 4.901, 20.082], [3.912, 8.461, 15.953], [6.233, 3.051, 18.799], [8.031, 2.67, 14.647], [0.615, 1.823, 14.262], [2.881, 1.262, 14.157], [6.85, 3.377, 13.631], [8.434, 9.35, 19.818], [7.476, 1.744, 17.321], [1.828, 8.04, 15.095], [0.558, 10.062, 15.48]]}, "structure_after_r2SCAN": {"cell_angstrom": [10.5, 10.5, 30.0], "elements": "O O O O Si O Si O O O O O Si O O Si Si Si O Si Si O O O Si O Si O O Si O O O Si O O O O O Si Si O O Si O O O O O Si Si O O O O O O Si Si O Si O O O Si Si O O Si O O Si O Hf Hf O O O O O O O O O O O O Hf O O Hf Hf O O O Hf Hf O O Hf O Hf Hf O Hf Hf Hf Hf O O Hf O Hf O O O O O O O O O O Hf O O O O Hf Hf Hf Hf O O O O Hf O Hf O O Hf O O O O O O O O O Tc La La O O O La O O O La O Tc O La La O", "tags": "010011110010000101000110111100010010000011101100100010111111000110101101212112222211122112221222111211121121112222121111211121222112122222212111111111111111111111111111", "positions_angstrom": [[7.958, 3.794, 7.582], [6.344, 8.628, 9.914], [5.118, 6.359, 5.281], [9.864, 5.05, 6.031], [2.896, 9.68, 9.49], [0.749, 2.788, 9.657], [2.969, 4.612, 10.993], [6.72, 4.778, 14.526], [9.252, 0.925, 7.733], [0.346, 1.408, 5.6], [4.55, 4.302, 11.437], [6.62, 9.999, 7.595], [1.799, 3.466, 8.544], [5.679, 4.941, 7.37], [5.818, 0.955, 5.422], [8.848, 5.401, 16.921], [1.825, 1.175, 6.277], [6.911, 7.326, 10.653], [1.164, 7.209, 6.488], [4.845, 2.131, 5.973], [5.746, 4.946, 5.738], [6.356, 3.598, 9.653], [5.538, 0.567, 11.484], [1.703, 10.051, 6.283], [0.866, 1.328, 10.389], [6.806, 7.621, 12.283], [2.717, 4.589, 16.344], [7.078, 4.636, 12.073], [5.318, 7.782, 7.611], [0.31, 5.913, 7.062], [3.46, 8.271, 5.936], [2.223, 3.713, 12.051], [8.858, 8.914, 8.762], [5.643, 9.071, 8.544], [2.827, 8.755, 10.799], [2.117, 8.838, 8.362], [7.311, 4.863, 5.273], [4.976, 3.59, 5.221], [1.847, 2.175, 7.565], [2.095, 8.552, 6.763], [9.602, 7.563, 9.367], [0.705, 10.45, 18.09], [7.709, 0.637, 9.868], [9.296, 1.217, 6.103], [6.889, 9.149, 14.664], [3.05, 3.923, 9.456], [4.357, 10.012, 8.862], [9.771, 6.56, 8.088], [8.441, 6.97, 10.344], [6.4, 3.652, 8.054], [5.002, 7.804, 6.011], [8.697, 2.614, 5.527], [0.431, 7.675, 10.285], [8.28, 0.032, 5.554], [10.27, 0.238, 9.958], [8.006, 10.216, 12.27], [2.538, 6.151, 10.824], [8.962, 0.032, 9.041], [7.084, 0.85, 11.351], [1.563, 7.69, 12.816], [6.719, 10.214, 5.958], [3.318, 1.574, 5.7], [5.481, 2.404, 7.483], [1.012, 1.332, 11.971], [10.389, 0.12, 16.706], [8.514, 4.124, 6.085], [2.331, 0.664, 9.873], [6.064, 8.851, 5.333], [6.02, 4.618, 10.854], [5.954, 6.116, 10.26], [1.253, 4.799, 7.795], [1.782, 7.547, 11.26], [6.41, 2.466, 22.813], [10.582, 9.324, 19.949], [7.874, 2.464, 24.206], [3.176, 0.891, 16.972], [10.554, 4.238, 20.93], [1.157, 5.967, 22.816], [1.157, 9.471, 22.813], [1.16, 2.47, 22.823], [9.132, 9.48, 22.615], [3.921, 7.72, 24.572], [8.779, 6.912, 16.373], [9.149, 2.679, 18.539], [5.113, 0.472, 21.03], [6.727, 4.212, 24.635], [3.884, 9.481, 22.616], [3.623, 8.875, 20.545], [7.289, 4.989, 17.259], [3.919, 4.218, 24.583], [5.297, 7.715, 23.106], [7.879, 5.963, 24.205], [10.319, 8.084, 18.365], [1.482, 7.719, 24.625], [9.135, 2.467, 22.624], [5.291, 0.717, 23.105], [8.408, 8.261, 17.87], [8.017, 4.345, 20.517], [7.84, 6.72, 19.308], [10.541, 0.72, 23.108], [9.807, 5.226, 18.303], [9.273, 2.474, 20.518], [6.556, 5.059, 19.236], [6.732, 7.714, 24.631], [5.528, 2.361, 20.363], [4.997, 9.776, 17.128], [7.879, 9.468, 24.202], [6.8, 9.919, 20.421], [1.991, 10.118, 20.362], [2.696, 7.241, 20.271], [2.629, 5.967, 24.202], [6.406, 9.466, 22.816], [2.628, 2.468, 24.21], [9.167, 4.218, 24.579], [8.86, 10.055, 16.841], [1.475, 0.716, 24.634], [10.21, 1.73, 16.39], [7.493, 2.25, 12.007], [3.821, 9.611, 18.695], [5.437, 2.604, 13.762], [9.166, 0.716, 24.58], [10.376, 7.595, 20.994], [5.267, 4.309, 20.882], [9.406, 5.858, 20.373], [6.724, 0.717, 24.631], [9.287, 8.145, 13.69], [3.917, 0.72, 24.579], [1.478, 4.22, 24.637], [10.544, 7.719, 23.103], [2.458, 0.948, 18.906], [3.992, 2.006, 15.653], [10.543, 4.216, 23.111], [10.226, 0.75, 20.921], [9.134, 5.969, 22.619], [9.171, 7.72, 24.572], [3.886, 5.964, 22.619], [2.628, 9.471, 24.2], [3.884, 2.472, 22.624], [5.291, 4.213, 23.11], [1.812, 3.346, 15.749], [6.408, 5.962, 22.82], [0.294, 3.472, 17.574], [5.557, 8.256, 20.812], [3.763, 2.316, 19.516], [5.615, 0.919, 15.964], [2.841, 5.986, 15.569], [9.591, 4.311, 15.989], [4.232, 3.93, 16.24], [7.49, 1.408, 20.552], [2.034, 4.763, 17.796], [6.336, 0.063, 18.54], [7.791, 8.77, 13.316], [3.595, 1.726, 11.986], [5.305, 6.39, 16.347], [1.194, 2.465, 18.994], [4.831, 5.798, 18.496], [6.349, 8.26, 17.218], [3.04, 5.07, 20.063], [4.005, 8.532, 15.823], [6.267, 3.085, 18.68], [8.169, 2.573, 14.443], [0.628, 2.001, 14.221], [2.937, 1.402, 14.076], [6.964, 3.394, 13.55], [8.543, 9.398, 19.637], [7.551, 1.756, 17.269], [1.91, 8.097, 15.085], [0.63, 10.131, 15.336]]}, "run_times": ["melt and quench of 2 cells with the learned potential PET-MAD, 64 runs (168 atoms): 2,134 to 11,784 s each on 4 vCPUs (AMD EPYC, Intel Xeon).", "r²SCAN relaxation, 128 runs (168 atoms): 155 to 1,141 s each on 16 vCPUs (AMD EPYC, Intel Xeon).", "HSE06 single point, 4 runs (168 atoms): 984 to 2,833 s each on 16 vCPUs (AMD EPYC, Intel Xeon)."]}